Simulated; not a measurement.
{"formula": "Cs4HTeI", "space_group": "I4mm", "property": "orbital make-up of the electronic states", "method": {"name": "r²SCAN+rVV10, with Löwdin's projections of the states", "program": "our DFT code", "known_error": "In our tests on 61 crystals, our DFT code and VASP agreed within 0.05 eV on a centre and 1 point on a share nine times in ten, but another choice of orbitals often changes a share by 10 to 60% of itself, and typically moves a centre by 0.1 eV, or by 0.3 for an early metal's d and 0.7 for a metal's p."}, "notes": ["Our DFT code projects the states on free atoms' orbitals, made orthogonal by Löwdin's method, and our own script averages over energy, so counts and shares are approximate.", "A shell's centre is the mean energy of the middle 80% of its filled states, over all its element's atoms, and its marks are the means around their 10% and 90% points. Its count includes its share of the bonds, so a formally empty shell has one too.", "Energies are from the valence-band top, and states are counted down to −12 eV, or −17 for Cs 5p, Te 5s, Te 5p and I 5p. A shell may have gaps between its marks, so its centre is a mean and needn't be a level. Weight in a distant band can pull a mark far out, and the centre too.", "The shares of the highest filled and the lowest empty state are means over any states that are degenerate with them. Those within 0.3 eV can differ, since a flatter band nearby can outweigh that state.", "The empty d shell of Cs isn't projected on, so the other atoms' shares take in part of that weight.", "These states are calculated without spin–orbit coupling, which would split Cs 5p, I 5p and Te 5p.", "The remaining notes are on the crystal's structure and ground state.", "The gap in r²SCAN+rVV10 is typically 20 to 30% too narrow, by our tests.", "With spin–orbit coupling a gap in r²SCAN+rVV10 is usually too narrow, so it needn't be nearer the real one than the gap without."], "caution": "Some of these results are doubtful; see the notes after them.", "structure": {"cell": {"a": 5.673, "c": 19.965}, "sites": [["Cs", "2a", 0, 0, 0], ["Cs", "2a", 0, 0, 0.3467], ["Cs", "4b", 0, 0.5, 0.1614], ["H", "2a", 0, 0, 0.1948], ["Te", "2a", 0, 0, 0.5337], ["I", "2a", 0, 0, 0.806]], "relaxed_in": "r²SCAN+rVV10", "starting_structure": "a calculated one from the Alexandria database"}, "values": {"filled_shells": {"Cs 5p": {"electrons_per_atom": 6.0, "centre_eV": -8.76, "lower_mark_eV": -9.2, "upper_mark_eV": -8.3}, "H 1s": {"electrons_per_atom": 1.7, "centre_eV": -0.91, "lower_mark_eV": -2.4, "upper_mark_eV": -0.4}, "Te 5s": {"electrons_per_atom": 1.8, "centre_eV": -8.74, "lower_mark_eV": -9.5, "upper_mark_eV": -8.1}, "Te 5p": {"electrons_per_atom": 5.4, "centre_eV": -0.26, "lower_mark_eV": -0.5, "upper_mark_eV": -0.1}, "I 5p": {"electrons_per_atom": 5.7, "centre_eV": -2.66, "lower_mark_eV": -2.8, "upper_mark_eV": -2.6}}, "shares_within_0.3_eV_of_the_valence_band_top_percent": {"Te 5p": 88, "H 1s": 3, "the rest": 9}, "shares_within_0.3_eV_of_the_conduction_band_bottom_percent": {"Te 5s": 4, "H 1s": 3, "Te 5p": 2, "I 5p": 1, "the rest": 89}, "shares_of_the_highest_filled_state_percent": {"Te 5p": 95, "the rest": 5}, "shares_of_the_lowest_empty_state_percent": {"Te 5s": 6, "H 1s": 4, "Te 5p": 1, "the rest": 89}}, "ground_state": {"method": "r²SCAN+rVV10", "program": "our DFT code", "energy_above_hull_meV_per_atom": 36, "magnetic_order": "none"}, "notes_on_the_results": {"notes": ["The highest energy at which Cs 5p holds most of the states is −8.04 eV, and the next band begins 5.15 eV above that.", "The rest of the states lies in shells that aren't named, such as most elements' outer s, or in no orbital, as between the atoms. At the conduction-band bottom it is so large that the named shells are a poor description. Most metals' empty p shells aren't projected on, so their neighbours' counts and shares take in part of that weight."]}, "run_times": {"this_property": ["Our DFT code, r²SCAN+rVV10 single point with density of states (7 atoms, 5×5×5 k-mesh, 10×10×10 k-mesh for the density of states): 33 s on 16 vCPUs (Intel Xeon)."]}}